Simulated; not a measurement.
{"formula": "RbGdS2", "space_group": "R-3m", "property": "magnetic ordering temperature, exchange couplings and magnons", "method": {"name": "r²SCAN+rVV10 fit to collinear orders' energies, with a classical Monte Carlo", "program": "The DFT code and UppASD 6.0.2", "known_error": "Our tests had too few crystals with such spins to give its error."}, "notes": ["These values belong to the calculated collinear order, which may well not be the real one, and another order would have others.", "The couplings are from the energies of collinear orders, with the relaxed crystal held. 14 runs were made, in cells of up to 16 atoms. The k-meshes have 24 to 49 points.", "The model leaves out anisotropy, which can hold a collinear order against a small gain.", "The Curie–Weiss temperature is much rougher than an ordering temperature, and can have the wrong sign where couplings compete.", "A coupling's neighbours are the number of such pairs that an atom of its first site has, on average.", "With the same couplings, quantum spins S would have mean-field and Curie–Weiss temperatures (S + 1)/S times as large as these classical ones.", "The model leaves out the spins' dipolar energy, which matters where they order at a few kelvin.", "The remaining notes are on the crystal's structure and ground state.", "The gap in r²SCAN+rVV10 is typically 20 to 30% too narrow, by our tests.", "r²SCAN+rVV10 can choose the wrong magnetic order, or give one to a crystal that really has none."], "caution": "Some of these results are doubtful; see the notes after them.", "values": {"neel_temperature_K": null, "mean_field_temperature_K": null, "curie_weiss_temperature_K": -11, "model_keeps_the_order": false, "magnon_bandwidth_meV": null, "mean_spins_with_what_they_induce_μB": {"Gd": 7.0}, "chief_couplings": [{"pair": "Gd–Gd", "distance_Å": 4.09, "neighbours": 6, "spins": "67% opposed", "J_meV": -0.47}, {"pair": "Gd–Gd", "distance_Å": 7.09, "neighbours": 6, "spins": "67% opposed", "J_meV": -0.01}, {"pair": "Gd–Gd", "distance_Å": 7.97, "neighbours": 6, "spins": "33% opposed", "J_meV": 0.0}, {"pair": "Gd–Gd", "distance_Å": 8.18, "neighbours": 6, "spins": "parallel", "J_meV": -0.01}]}, "structure": {"cell": {"a": 4.091, "c": 22.829}, "sites": [["Rb", "3a", 0, 0, 0], ["Gd", "3b", 0, 0, 0.5], ["S", "6c", 0, 0, 0.2318]], "relaxed_in": "r²SCAN+rVV10", "starting_structure": "a measured one from the Crystallography Open Database"}, "ground_state": {"method": "r²SCAN+rVV10", "program": "dft", "energy_above_hull_meV_per_atom": 0, "magnetic_order": "antiferromagnetic"}, "notes_on_the_results": {"notes": ["They are fitted to E = −Σ J e·e over pairs of unit vectors, so a positive J favours parallel spins. There are 4 couplings, out to 8.2 Å, which take in those of longer bonds. The fit misses the energies by 0.00 meV per spin, where those energies span 2.0 meV per spin.", "All of one atom's couplings add up to: Gd +0.89 meV. In such a sum each counts as positive where it favours this order. In the model, parallel spins lie 1.9 meV per spin above this order, with the structure held.", "Cooled in UppASD, the model ends in a spiral or canted state, 0.26 meV per spin below this order. That gain is 36.6% of the cooled state's energy. In that state the Gd–Gd pairs at 4.09 Å that are parallel in this order have a mean cosine of −0.50, and the Gd–Gd pairs at 4.09 Å that are opposed in this order have a mean cosine of −0.50.", "In a classical Monte Carlo (UppASD) the cooled state orders at 1.7 K, against 5.4 K in mean field. Since that state isn't the collinear order that was calculated, neither of its temperatures is given as a value. In one direction its order has next to no stiffness, since its layers or chains are hardly coupled or since couplings cancel, and a lone layer or chain of such spins never quite orders. So the Monte Carlo's figure is only an estimate: the temperature at which the order spreads across the finite sample that was simulated, or across one of its layers. Whether and where the real crystal orders would depend on its anisotropy and on quantum fluctuations, which are left out."]}, "run_times": {"this_property": ["r²SCAN+rVV10 single point, 6 runs (8 atoms, spin-polarised): from 6 s (49 k-points) to 11 s (48 k-points) on 4 vCPUs (AMD EPYC), summing to 51 s.", "r²SCAN+rVV10 single point, 8 runs (16 atoms, 24 k-points, spin-polarised): 5 to 9 s each on 16 vCPUs (AMD EPYC), summing to 59 s.", "UppASD, classical Heisenberg Monte Carlo temperature scan with the model's ground state (2 spins and 24 couplings per cell, supercells of some thousands of spins): 25 s on 16 vCPUs (Intel Xeon).", "Together these used 26 vCPU-minutes."]}}